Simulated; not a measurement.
{"formula": "C20H24Cl4N6Zn2", "space_group": "P-1", "property": "band gap", "method": {"name": "HSE06, without phonons or spin–orbit coupling, but for the values that name the coupling", "program": "dft", "known_error": ""}, "notes": ["Coordinates of k are in the reciprocal axes of the conventional cell."], "structure": {"cell": {"a": 7.204, "b": 9.335, "c": 9.604, "alpha": 108.66, "beta": 91.57, "gamma": 92.08}, "sites": [["N", "2i", 0.0038, 0.3011, 0.1175], ["N", "2i", 0.2578, 0.923, 0.9746], ["N", "2i", 0.4452, 0.8232, 0.2559], ["H", "2i", -0.0103, 0.5422, 0.3622], ["H", "2i", 0.0762, 0.195, 0.7547], ["H", "2i", 0.165, 0.9705, 0.187], ["H", "2i", 0.2248, 0.603, 0.3571], ["H", "2i", 0.1705, 0.431, 0.3904], ["H", "2i", 0.2495, 0.1281, 0.491], ["H", "2i", 0.2997, 0.4238, 0.8444], ["H", "2i", 0.3273, 0.5648, 0.1121], ["H", "2i", 0.3702, 0.3062, 0.5148], ["H", "2i", 0.3922, 0.1146, 0.9522], ["H", "2i", 0.4045, 0.1041, 0.1341], ["H", "2i", 0.4694, 0.1356, 0.4116], ["Zn", "2i", 0.1963, 0.7711, 0.769], ["C", "2i", 0.0113, 0.7774, 0.0278], ["C", "2i", 0.0935, 0.2616, 0.87], ["C", "2i", 0.123, 0.4211, 0.1674], ["C", "2i", 0.1284, 0.5047, 0.328], ["C", "2i", 0.1524, 0.9014, 0.0716], ["C", "2i", 0.2177, 0.3869, 0.9206], ["C", "2i", 0.2332, 0.4661, 0.0694], ["C", "2i", 0.3857, 0.1877, 0.5059], ["C", "2i", 0.407, 0.0383, 0.0172], ["C", "2i", 0.4801, 0.1805, 0.6374], ["Cl", "2i", 0.109, 0.8818, 0.6083], ["Cl", "2i", 0.4077, 0.5987, 0.6994]], "relaxed_in": "r²SCAN+rVV10", "starting_structure": "a measured one from the Crystallography Open Database"}, "values": {"band_gap_eV": 3.77, "gap_type": "indirect, but nearly direct", "valence_top_at": "zone-boundary point k = (0.5, −0.5, 0.5)", "conduction_bottom_at": "Γ", "least_direct_gap_eV": 3.8, "least_direct_gap_at": "Γ", "band_gap_with_spin_orbit_eV": 3.77}, "ground_state": {"method": "r²SCAN+rVV10", "program": "dft", "energy_above_hull_meV_per_atom": 196, "band_gap_eV": 2.93, "magnetic_order": "none"}, "notes_on_the_results": {"notes": ["Spin–orbit coupling doesn't change the gap in r²SCAN on this structure, and so is taken not to change HSE06's."]}, "run_times": {"this_property": ["HSE06 single point with band energies (56 atoms, 18 k-points, bands at 7 k-points): 34 s on 32 vCPUs (Intel Xeon).", "r²SCAN single point, 2 runs (56 atoms): 8 s (18 k-points) and 16 s (60 k-points) on 16 vCPUs.", "r²SCAN single point with band energies, 2 runs (56 atoms, 18 k-points): 22 s (bands at 29 k-points) and 32 s (bands at 77 k-points) on 16 vCPUs (Intel Xeon).", "r²SCAN+SOC single point with band energies (56 atoms, 18 k-points, with a search for the band edges over many further k-points): 21 s on 16 vCPUs (AMD EPYC).", "Together these used 45 vCPU-minutes.", "Of these, the runs added for a study of the band edges with spin–orbit coupling (methods run: r²SCAN, r²SCAN+SOC) used 26 vCPU-minutes.", "A calculation may also rest on runs that weren't added for it."]}}